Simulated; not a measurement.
{"formula": "Sc4NiAl", "space_group": "F-43m", "property": "magnetic ground state among collinear orders", "method": {"name": "r²SCAN", "program": "dft", "known_error": "On metals with no moment on V to Ni or in an f shell in our tests, it told rightly whether a magnet has a net moment or is an antiferromagnet in 4 of 7, gave moments to 7 of 18 that have no magnetic order, and made weak magnets' moments several times too large. Its competing phases and elements may have used any of our builds. Put on one zero, their energies agreed within 0.13 meV per atom in nine of ten, but about one magnetic run in fifty ended in another state."}, "notes": ["The moments are spins alone, and a site's is that within a sphere whose radius is about 0.4 of its atom's shortest bond.", "A label such as Sc1 counts that element's sites, in the structure's order.", "The polarisation is averaged over about 0.1 eV."], "caution": "Some of these results are doubtful; see the notes after them.", "values": {"magnetic_order": "ferromagnetic", "kind_of_order_is_decided_in_this_method": true, "net_moment_μB_per_formula_unit": 0.73, "magnetisation_T": 0.07, "site_moments_μB": {"Sc1": 0.09, "Sc2": 0.12, "Sc3": 0.05}, "spin_polarisation_at_fermi_level_percent": 6, "list_of_orders": [{"order": "parallel spins", "energy_meV_per_magnetic_atom": 0}, {"order": "no moments", "energy_meV_per_magnetic_atom": 3.8}]}, "structure": {"cell": {"a": 12.474}, "sites": [["Sc", "16e", 0.1017, 0.1017, 0.1017], ["Sc", "24f", 0.3124, 0, 0], ["Sc", "24g", 0.5595, 0.25, 0.25], ["Ni", "16e", 0.8935, 0.8935, 0.8935], ["Al", "16e", 0.3302, 0.3302, 0.3302]], "relaxed_in": "r²SCAN", "starting_structure": "a calculated one from the Alexandria database"}, "ground_state": {"method": "r²SCAN", "program": "dft", "energy_above_hull_meV_per_atom": 0}, "notes_on_the_results": {"notes": ["By their coarse meshes of k-points, the list's energies can be several meV off.", "DFT often gives a metal weak moments that the real one lacks, so this one's may not be real.", "This is the lowest state found from 12 collinear starts. The list's distances and energies, per magnetic atom, are from rougher runs with fewer k-points, on the structure relaxed from parallel spins. With the full k-points, and relaxed only where that promised a gain, the best other state lies 4.1 meV per magnetic atom higher. The atoms that count as magnetic here are 5/8 of the Sc."]}}